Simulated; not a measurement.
{"compound": "C13H36Si4", "formula": "C13H36Si4", "g_per_mol": 304.8, "smiles": "C[Si](C)(C)C([Si](C)(C)C)([Si](C)(C)C)[Si](C)(C)C", "crystal": "The start is a measured structure (at 173 K, Lerner and Bolte, 2005, doi:10.1107/S1600536805020015; COD 2206300). As it's used here, it's in P2_13 and is made of molecules, with 4 C13H36Si4 in a primitive cell.", "method": "Plane-wave PAW DFT in VASP 6.6.1, at 520 eV, without spin–orbit coupling. rev-vdW-DF2 relaxed the crystal, with its cell and in its starting symmetry unless a mode at Γ proved clearly unstable, and the free molecule. r²SCAN-D4, r²SCAN+rVV10 and, in all but the dearest crystals, PBE0-D4 are single points on those structures. The compound is taken to stay this crystal and to evaporate whole: melting, other crystal forms, the loss of a ligand and decomposition weren't calculated, so a value doesn't show that it can be sublimed. Each molecule is in a cube that keeps it over 9 Å from its images, with a dipole correction. The crystal's k-mesh is 2×2×2 for its energies, in a primitive cell of 12.4×12.4×12.4 Å, and repeats over at least 10.5 Å for its relaxation. PBE0's exact exchange is cut off at 7 Å in both phases. No larger or smaller molecule was tried in the vapour. Every method shares rev-vdW-DF2's harmonic vibrations. The crystal has no thermal expansion or disorder, which overstates the entropy of sublimation and the pressure. The gas is ideal, with one conformer and any mirror image. Above its melting point the real pressure is the liquid's, which is lower. The vibrations come from finite differences, of 0.015 Å in the gas and 0.015 Å in the crystal, in a cell of 212 atoms at one k-point, with Phonopy and no dipole–dipole correction. Imaginary modes count as real, and none as under 8 cm⁻¹. By our own approximation, each group that can turn has a weak further spring, so that its entropy tends to a free rotor's and doesn't grow without limit.", "known_errors": ["In a check against measurements, rev-vdW-DF2 met our marks for enthalpies and temperatures, but missed our mark for changes between like compounds. They're mostly halides, carbonyls, cyclopentadienyls and β-diketonates, with no amide or alkoxide. Some vibrations, single points and gases' shapes were redone after its first scores.", "On 69 measured crystals the enthalpy's mean error was 13% in rev-vdW-DF2, 13% in r²SCAN-D4, 19% in r²SCAN+rVV10 and 11% in PBE0-D4, with biases of +8%, +3%, +17% and +3%. Part of that is the measurements', as two of one compound differ by 13% on average, in the 39 that have several. In rev-vdW-DF2 the change between 92 like pairs was off by 14 kJ/mol (81% of its mean size), with the right sign in 40 of the 53 changes of 10 kJ/mol or more.", "On 29, the kelvins at which a measured pressure is reached were off by 8%, 12%, 8% and 12%, in that order of methods, and the pressures by a mean 1.0, 1.6, 1.0 and 1.7 powers of ten. For the 16 metal-organics, hypothetical packings included, log10 of the calculated pressure over the measured one averaged +1.2, +1.9, +0.1 and +2.4, and 9 M(acac)3's entropies of sublimation were 12 to 20% too high, which r²SCAN+rVV10's high enthalpies offset.", "Hypothetical packings were off by 24% in 25 enthalpies and 15% in 6 temperatures, in rev-vdW-DF2. The worst temperature, ZrBr4's, was off by -44%.", "A second DFT program, our DFT code, repeated 44 early crystals' static energies on the same structures. It differed by a mean 1.5% in r²SCAN+rVV10, but was always lower in rev-vdW-DF2: by 4 to 7% for compounds with carbon, and by up to 18% for halides.", "In small crystals, 680 eV (six tested) or finer grids (five) moved the static energies by 0.6% at most. Another 3 Å on the least vacuum and the mesh's least repeat (eleven) moved them by up to 0.3%, or 2% in SbI3. A larger cell for the vibrations moved six crystals' entropies by up to 1.6%, and their lowest optical modes by up to 7%, but in 39 whose first cell had forces of over 0.04 eV/Å it moved the entropy by up to 6%, and in 17 of those a low mode by 10 to 58%. ", "For a random 30 early molecules of over 35 atoms, a longer search of the gas's shapes, from another seed, gained at most 0.6 kJ/mol (0.3% of the static energy). "], "spin": {"net_unpaired_electrons": "0", "about": "No other spin of the crystal's own molecule was calculated."}, "sublimation": [{"change": "C13H36Si4, crystal → C13H36Si4, gas", "static_energy_kJ_per_mol": {"rev-vdW-DF2": 108.9, "r²SCAN-D4": 95.7, "r²SCAN+rVV10": 108.1, "PBE0-D4": 92.5, "range": "16.4 kJ/mol, 16% of their mean size"}, "enthalpy_at_298_K_kJ_per_mol": {"rev-vdW-DF2": 104.2, "r²SCAN-D4": 90.9, "r²SCAN+rVV10": 103.3, "PBE0-D4": 87.8, "range": "16.4 kJ/mol, 17% of their mean size"}, "entropy_at_298_K_and_1_bar_J_per_mol_K": 201, "zero_point_change_kJ_per_mol": -3.6}], "vapour_pressure_over_the_crystal": {"°C": [25, 75, 125, 175], "log10_Pa": {"r²SCAN-D4": [-0.4, 1.9, 3.6, 4.9], "r²SCAN+rVV10": [-2.6, 0.0, 1.9, 3.4], "PBE0-D4": [2.3, 4.0, 5.2]}, "K_at_which_it_is_133_Pa_(1_Torr)": {"rev-vdW-DF2": 408, "r²SCAN-D4": 355, "r²SCAN+rVV10": 404, "PBE0-D4": 343, "range": "65 K, 17% of their mean size"}}, "parts_of_the_first_static_energy_kJ_per_mol": {"parting_the_rigid_molecules_in_rev-vdW-DF2": 109.8, "their_relaxing_in_the_gas_in_rev-vdW-DF2": -0.9, "the_D4_term_of_r²SCAN-D4": 67.9, "the_D4_term_of_PBE0-D4": 105.3}, "in_rev-vdW-DF2": {"mean_bonds_Å": {"measured": {"Si–C": 1.916}, "relaxed_crystal": {"Si–C": 1.899}, "gas": {"Si–C": 1.9}}, "crystal": {"density_g_per_cm3": 1.052, "short_contacts_between_molecules_Å": {"H···H": 2.34, "C···H": 2.92, "C···C": 3.92}, "lowest_optical_modes_at_Γ_cm-1": "29 29 40 40 40 48 48 48 48 48 54 54", "space_group": "P2_13", "hall_symbol": "P 2ac 2ab 3", "cell_Å_and_degrees": [12.44, 12.44, 12.44, 90.0, 90.0, 90.0], "fractional_sites": "Si 0.0935 0.4065 0.5935; Si 0.0592 0.6398 0.5044; C 0.0740 0.2575 0.5690; C 0.1806 0.6575 0.4146; C 0.1035 0.6884 0.6415; C 0.9589 0.7436 0.4559; C 0.0043 0.4957 0.5043; H 0.1277 0.2144 0.6250; H 0.0961 0.2321 0.4871; H 0.9914 0.2301 0.5849; H 0.1645 0.6405 0.3293; H 0.2493 0.6078 0.4399; H 0.2052 0.7425 0.4202; H 0.0397 0.6839 0.7025; H 0.1260 0.7738 0.6326; H 0.1745 0.6459 0.6728; H 0.9283 0.7269 0.3746; H 0.0010 0.8219 0.4534; H 0.8894 0.7534 0.5097"}, "gas": {"C13H36Si4": {"search": "The learned potential OrbMol-v2 relaxed 24 shaken starts, with any groups turned, and no other isomer tried. DFT relaxed the shape that it has in the crystal's start, and the potential's lowest. They ended within 0.3 kJ/mol.", "dipole_D": 0.0, "symmetry_within_0.3_Å": {"symmetry_number": 12, "is_chiral": true}, "lowest_modes_cm-1": "108 108 108 113 113 135 145 145 145 159 159 159", "structure_Å": "Si -1.001 1.171 -1.147; Si 0.800 1.021 1.417; Si -1.175 -1.322 0.748; Si 1.377 -0.870 -1.018; C -2.248 0.271 -2.249; C 0.077 2.169 -2.340; C -2.019 2.463 -0.209; C -0.413 1.491 2.792; C 1.548 2.661 0.842; C 2.213 0.120 2.297; C -2.840 -0.624 1.317; C -1.615 -2.715 -0.456; C -0.465 -2.196 2.269; C 2.875 0.233 -1.366; C 2.086 -2.409 -0.176; C 0.801 -1.464 -2.721; C 0.000 0.000 0.000; H -2.715 1.028 -2.902; H -3.058 -0.216 -1.686; H -1.785 -0.484 -2.899; H 0.824 2.793 -1.830; H -0.593 2.846 -2.899; H 0.600 1.547 -3.080; H -2.739 2.020 0.493; H -2.596 3.033 -0.959; H -1.404 3.186 0.345; H -0.800 0.625 3.348; H -1.272 2.074 2.431; H 0.136 2.122 3.512; H 2.320 2.538 0.070; H 2.029 3.127 1.719; H 0.800 3.374 0.465; H 1.907 -0.840 2.736; H 2.550 0.769 3.124; H 3.084 -0.062 1.652; H -2.741 0.170 2.071; H -3.401 -1.452 1.782; H -3.456 -0.236 0.493; H -0.753 -3.336 -0.740; H -2.093 -2.355 -1.378; H -2.337 -3.375 0.056; H 0.491 -2.702 2.071; H -1.191 -2.970 2.572; H -0.324 -1.528 3.131; H 3.430 0.514 -0.459; H 2.619 1.154 -1.907; H 3.566 -0.344 -2.004; H 2.512 -2.202 0.815; H 2.903 -2.785 -0.816; H 1.356 -3.225 -0.070; H -0.043 -2.165 -2.671; H 1.648 -1.998 -3.185; H 0.524 -0.644 -3.399"}}}, "run_times": ["r²SCAN single point on a molecule, to choose its spin, in VASP (53 atoms): 43 s on 16 vCPUs (AMD EPYC).", "rev-vdW-DF2 relaxation of a crystal and its cell in VASP (212 atoms): 312 s on 32 vCPUs (Intel Xeon).", "rev-vdW-DF2 force constants of a crystal by finite differences in VASP, 2 runs (212 atoms): 2,271 to 2,771 s each on 32 vCPUs (AMD EPYC).", "phonons and free energies from the force constants, in Phonopy (212 atoms): 12 s on 4 vCPUs (AMD EPYC).", "single points on a crystal, up to r²SCAN+rVV10, in VASP (212 atoms): 428 s on 32 vCPUs (Intel Xeon).", "single points on a crystal, up to PBE0, in VASP (212 atoms): 3,311 s on 32 vCPUs (AMD EPYC).", "rev-vdW-DF2 single point on a molecule in its crystal's shape, in VASP (53 atoms): 93 s on 16 vCPUs (AMD EPYC).", "a search of a molecule's shapes, with the learned potential OrbMol-v2 (53 atoms): 79 s on 8 vCPUs (Intel Xeon).", "rev-vdW-DF2 relaxation of a molecule in VASP, 2 runs (53 atoms): 232 to 315 s each on 16 vCPUs (AMD EPYC).", "rev-vdW-DF2 force constants of a molecule by finite differences in VASP (53 atoms): 1,896 s on 16 vCPUs (AMD EPYC).", "single points on a molecule, up to r²SCAN+rVV10, in VASP (53 atoms): 375 s on 16 vCPUs (AMD EPYC).", "single points on a molecule, up to PBE0, in VASP (53 atoms): 261 s on 16 vCPUs (AMD EPYC)."]}